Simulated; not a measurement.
{"material": "amorphous SiO₂/largely crystalline HfO₂ with an oxide layer of 50% Mo and 50% Tm", "family": "dipole layers between amorphous silica and largely crystalline hafnia", "design": {"dopant": "Mo", "codopant": "Tm", "share": 50}, "added_cations_1e14_per_cm2": {"Mo": 3.63, "Tm": 3.63}, "method": "Learned potentials made this structure. NEP89 quenched the two films, and PET-MAD relaxed them, and then, with every mass set to 25 u, melted the middle of the stack at 5000 K, held it at 3200 K for 4.5 ps, cooled it to 1400 K in 9 ps and then to 100 K, and relaxed it. r²SCAN in our DFT code at 500 eV (PAW, Γ point, dipole correction) then relaxed it for up to 12 steps, towards 0.12 eV/Å. Atoms tagged 0 stayed where the potentials put them, and those tagged 2 moved as one body. The undoped stacks' and crystalline oxides' values were calculated beforehand in our DFT code, with the same PAW files. A threshold shift is the vacuum step of a blank, which is the same stack with a layer of HfO₂, less this stack's. The learned potential is poor for open 4f shells, so it melted Lu in place of Tm, and only the DFT relaxation tells the two apart. There Tm is trivalent, with its 4f electrons held in the core, so their levels are left out of the gap.", "check_against_measurements": "This method missed its check: for six elements, differences between mean shifts were 0.32 V off, where 0.25 was allowed and predicting no change gives 0.44. That supports a large change's direction, and not its size. The other quantities are unchecked. No measured shift was compared for Mo. No measured shift was compared for Tm.", "limits": "There is no silicon channel, gate metal or fixed charge, and the layer was put at the interface by hand. The potentials have no explicit long-range electrostatics. PET-MAD's energies favour large dipoles more than r²SCAN's do, so it probably exaggerates differences between layers. The slab's free faces can set its gap. The melt's height is fixed by an assumed volume for each oxide, which the added thickness mostly repeats.", "note": "This is one small glass. Its step scatters from glass to glass by 0.6 to 1.2 V, depending on the layer, so only the mean of many is a prediction. A state's shares are as our DFT code divides it among the atoms, and another division would give other shares.", "caution": "Some of these results are doubtful; see the notes after them.", "zero_of_the_shifts": "The blank only adds HfO₂ to HfO₂, which should shift nothing, yet its vacuum step lies 0.26 ± 0.05 V from that of the stack with no layer, for an unknown cause. So the zero of these shifts is unsure by about that much, and those from the blank were mostly more negative than the measured ones. This layer's mean shift is negative from the blank and positive from the stack with no layer, so the calculation doesn't show which way it moves a threshold.", "threshold_shift_of_all_cells_V": {"mean": -0.023, "standard_error": 0.073, "cells": 126, "mean_from_the_stack_with_no_layer": 0.239}, "r2SCAN": {"vacuum_step_hafnia_less_silica_eV": -0.617, "slab_gap_eV": 2.478, "highest_filled_state_shares": {"O": 0.95, "Si": 0.0, "Hf": 0.05, "Mo": 0.0, "Tm": 0.0}, "lowest_empty_state_shares": {"O": 0.4, "Si": 0.0, "Hf": 0.01, "Mo": 0.57, "Tm": 0.01}, "threshold_shift_V": -1.237, "largest_force_left_eV_per_angstrom": 1.108, "dopants": {"Mo": {"effective_coordination_number": 3.94, "oxygen_bond_angstrom": 1.788, "share_of_its_oxygens_on_Si": 0.12, "share_of_its_oxygens_on_Hf": 0.31}, "Tm": {"effective_coordination_number": 5.99, "oxygen_bond_angstrom": 2.23, "share_of_its_oxygens_on_Si": 0.19, "share_of_its_oxygens_on_Hf": 0.52}}, "Si_O_Si_bridges": 43, "oxygens_on_one_Si": 10, "O_O_bonds": 0}, "structure_from_the_learned_potentials": {"cell_angstrom": [10.5, 10.5, 30.0], "elements": "O O O O O O O O O O Si O O Si O Si O Si Si Si O O Si O Si Si O O O O O O O O O Si Si Si Si O O O O Si Si Si Si O O O O O O Si O Si Si Si O Si Si O O O Si O O O O O O O Hf O O Hf O O O Hf Hf O Hf O Hf Hf Hf Hf O Hf O O Hf O O O Hf Hf Hf O O O O O O O O O O O O Hf Hf O Hf Hf O O O Hf O O Hf O O O O O Hf O O O O O O Hf O O Hf O O O O Hf Mo O O Mo O Tm O Tm O O O Mo O Tm Tm O O O O O O O O O O Mo", "tags": "00000010100110011001011100111000000101111111001101010010101110101011111111121122221111221121212211222221111222121122121111112121212212212211222211111111111111111111111111", "positions_angstrom": [[5.554, 1.892, 6.27], [6.562, 4.452, 5.762], [10.26, 9.547, 7.707], [0.335, 1.472, 8.826], [4.855, 10.169, 7.634], [3.696, 0.195, 5.294], [10.295, 2.824, 10.915], [0.95, 10.071, 5.38], [7.466, 4.796, 12.858], [6.982, 8.707, 7.735], [5.445, 3.518, 6.564], [5.115, 3.805, 11.909], [3.384, 8.415, 13.747], [2.313, 3.588, 6.198], [0.058, 5.784, 7.973], [3.58, 7.046, 9.686], [2.471, 3.861, 11.845], [0.138, 5.9, 6.358], [1.889, 1.726, 8.43], [3.815, 4.779, 11.675], [4.656, 7.613, 8.54], [2.092, 7.027, 9.046], [6.769, 1.472, 17.215], [8.215, 3.571, 9.134], [2.177, 0.62, 5.754], [10.296, 10.442, 9.036], [7.549, 2.679, 11.314], [2.411, 9.824, 15.955], [7.024, 10.337, 12.445], [8.821, 9.131, 5.677], [3.919, 3.954, 6.106], [5.776, 3.847, 8.154], [0.394, 7.495, 6.009], [2.238, 0.575, 7.362], [6.264, 9.827, 5.494], [4.143, 7.649, 12.511], [7.304, 8.705, 6.122], [2.477, 8.396, 15.126], [0.767, 6.118, 9.351], [10.202, 8.131, 12.555], [8.838, 0.832, 9.688], [6.662, 5.203, 10.448], [3.501, 7.974, 11.034], [1.379, 3.314, 10.713], [7.601, 5.665, 6.204], [6.919, 4.729, 8.958], [6.691, 9.116, 11.461], [1.469, 3.035, 14.304], [7.612, 5.646, 7.826], [3.918, 5.525, 10.2], [9.173, 5.46, 5.758], [9.115, 9.603, 14.464], [2.057, 3.175, 7.745], [10.387, 9.056, 6.165], [0.05, 9.445, 10.276], [5.102, 0.3, 6.15], [6.692, 4.039, 11.621], [5.566, 8.991, 8.5], [1.188, 4.701, 9.927], [9.945, 8.235, 14.141], [8.793, 2.429, 10.178], [7.103, 7.134, 5.667], [9.073, 2.704, 13.471], [1.957, 2.213, 5.331], [9.712, 8.229, 11.026], [1.336, 4.87, 5.848], [5.9, 9.418, 10.04], [8.1, 8.379, 11.0], [2.982, 7.205, 16.092], [10.193, 6.874, 10.29], [2.334, 2.14, 9.967], [5.712, 8.088, 12.354], [1.28, 2.777, 19.201], [9.018, 7.139, 14.894], [4.108, 1.229, 15.283], [1.318, 7.178, 23.174], [3.026, 4.027, 18.8], [7.918, 5.54, 17.824], [8.318, 5.812, 24.65], [10.069, 4.513, 24.279], [4.821, 1.928, 23.177], [4.821, 5.809, 24.646], [10.074, 5.379, 20.498], [8.303, 1.624, 20.988], [10.118, 0.268, 20.611], [4.685, 2.864, 19.293], [6.567, 9.761, 24.276], [6.571, 4.516, 24.277], [7.075, 0.345, 16.051], [6.683, 0.092, 20.582], [6.567, 8.289, 22.884], [10.104, 4.017, 18.779], [1.318, 1.927, 23.178], [1.221, 4.228, 20.692], [1.317, 8.618, 24.699], [8.316, 0.56, 24.653], [4.788, 8.11, 19.411], [8.544, 8.159, 19.338], [10.066, 9.763, 24.277], [3.069, 3.038, 22.892], [10.069, 3.039, 22.891], [8.315, 8.618, 24.696], [4.822, 3.369, 24.703], [7.024, 5.158, 15.452], [6.836, 2.651, 14.624], [4.794, 6.947, 21.042], [10.127, 1.534, 19.054], [4.815, 0.559, 24.649], [10.069, 8.288, 22.887], [3.068, 8.29, 22.887], [1.354, 9.61, 20.999], [8.318, 7.177, 23.172], [1.33, 8.154, 19.563], [1.257, 6.868, 21.075], [4.818, 7.177, 23.172], [3.07, 4.513, 24.279], [1.803, 2.268, 17.009], [1.319, 5.808, 24.647], [10.015, 1.67, 15.59], [6.511, 5.298, 20.55], [6.641, 8.888, 19.193], [10.303, 6.733, 18.938], [2.903, 5.574, 17.219], [5.987, 7.416, 16.423], [8.319, 3.37, 24.703], [6.503, 3.686, 19.197], [10.066, 5.76, 22.691], [4.783, 4.281, 20.842], [8.319, 1.926, 23.179], [4.866, 1.604, 20.892], [1.318, 3.366, 24.706], [3.061, 0.511, 22.692], [4.864, 9.61, 20.822], [3.068, 5.762, 22.692], [10.064, 0.51, 22.694], [3.101, 0.192, 20.602], [4.818, 8.617, 24.7], [6.566, 0.511, 22.692], [8.422, 2.83, 19.172], [8.365, 4.312, 20.691], [1.315, 0.558, 24.651], [6.57, 5.761, 22.689], [6.571, 3.04, 22.889], [3.067, 9.764, 24.277], [0.618, 2.985, 15.75], [4.755, 4.832, 16.879], [8.421, 9.586, 20.857], [6.319, 5.777, 16.977], [1.159, 4.926, 16.613], [3.019, 5.41, 20.621], [2.871, 6.741, 18.852], [7.998, 0.844, 13.966], [5.204, 2.004, 17.422], [9.518, 4.305, 15.473], [7.057, 0.989, 18.798], [3.54, 0.654, 16.753], [8.274, 6.814, 20.854], [9.721, 6.108, 16.793], [7.608, 8.756, 15.841], [3.024, 9.182, 19.168], [0.913, 8.092, 14.817], [10.228, 9.308, 19.131], [4.665, 9.97, 17.306], [5.79, 6.321, 18.865], [1.405, 1.637, 20.955], [7.864, 2.656, 17.182], [3.083, 1.371, 18.906], [8.697, 8.057, 17.344], [3.939, 6.03, 12.74], [8.065, 3.854, 14.339]]}, "structure_after_r2SCAN": {"cell_angstrom": [10.5, 10.5, 30.0], "elements": "O O O O O O O O O O Si O O Si O Si O Si Si Si O O Si O Si Si O O O O O O O O O Si Si Si Si O O O O Si Si Si Si O O O O O O Si O Si Si Si O Si Si O O O Si O O O O O O O Hf O O Hf O O O Hf Hf O Hf O Hf Hf Hf Hf O Hf O O Hf O O O Hf Hf Hf O O O O O O O O O O O O Hf Hf O Hf Hf O O O Hf O O Hf O O O O O Hf O O O O O O Hf O O Hf O O O O Hf Mo O O Mo O Tm O Tm O O O Mo O Tm Tm O O O O O O O O O O Mo", "tags": "00000010100110011001011100111000000101111111001101010010101110101011111111121122221111221121212211222221111222121122121111112121212212212211222211111111111111111111111111", "positions_angstrom": [[5.554, 1.892, 6.27], [6.562, 4.452, 5.762], [10.26, 9.547, 7.707], [0.335, 1.472, 8.826], [4.855, 10.169, 7.634], [3.696, 0.195, 5.294], [10.294, 2.827, 10.866], [0.95, 10.071, 5.38], [7.368, 4.588, 12.944], [6.982, 8.707, 7.735], [5.445, 3.518, 6.564], [5.089, 3.669, 11.798], [3.567, 8.223, 13.766], [2.313, 3.588, 6.198], [0.058, 5.784, 7.973], [3.61, 7.0, 9.676], [2.447, 3.848, 11.834], [0.138, 5.9, 6.358], [1.889, 1.726, 8.43], [3.83, 4.694, 11.616], [4.656, 7.613, 8.54], [2.126, 7.005, 9.035], [7.125, 0.852, 17.149], [8.23, 3.563, 9.084], [2.177, 0.62, 5.754], [10.296, 10.442, 9.036], [7.533, 2.622, 11.222], [2.628, 9.096, 16.2], [7.234, 10.194, 12.455], [8.821, 9.131, 5.677], [3.919, 3.954, 6.106], [5.776, 3.847, 8.154], [0.394, 7.495, 6.009], [2.238, 0.575, 7.362], [6.264, 9.827, 5.494], [4.278, 7.526, 12.474], [7.304, 8.705, 6.122], [2.663, 7.876, 15.091], [0.814, 6.082, 9.323], [10.389, 7.938, 12.456], [8.85, 0.806, 9.652], [6.695, 5.157, 10.474], [3.576, 7.896, 11.04], [1.383, 3.293, 10.69], [7.601, 5.665, 6.204], [6.919, 4.729, 8.958], [6.802, 9.043, 11.433], [2.121, 2.786, 14.408], [7.612, 5.646, 7.826], [3.934, 5.462, 10.15], [9.173, 5.46, 5.758], [9.272, 9.117, 14.437], [2.057, 3.175, 7.745], [10.387, 9.056, 6.165], [0.086, 9.436, 10.268], [5.102, 0.3, 6.15], [6.67, 3.94, 11.601], [5.566, 8.991, 8.5], [1.236, 4.661, 9.871], [10.138, 7.793, 14.046], [8.795, 2.413, 10.125], [7.103, 7.134, 5.667], [9.156, 2.508, 13.202], [1.957, 2.213, 5.331], [9.796, 8.162, 10.979], [1.336, 4.87, 5.848], [5.96, 9.387, 10.041], [8.186, 8.287, 10.949], [3.233, 6.556, 15.811], [10.224, 6.82, 10.222], [2.344, 2.118, 9.961], [5.838, 7.981, 12.307], [1.44, 2.312, 19.043], [9.226, 6.606, 14.671], [4.147, 0.574, 15.478], [1.58, 6.608, 23.01], [3.301, 3.474, 18.63], [7.98, 5.453, 18.292], [8.579, 5.243, 24.486], [10.33, 3.943, 24.115], [5.082, 1.359, 23.014], [5.082, 5.24, 24.483], [10.285, 4.854, 20.376], [8.523, 1.02, 20.873], [10.346, -0.337, 20.459], [4.966, 2.354, 19.137], [6.828, 9.192, 24.112], [6.832, 3.947, 24.113], [7.374, -0.183, 15.921], [6.944, -0.548, 20.468], [6.828, 7.72, 22.721], [10.237, 3.516, 18.66], [1.579, 1.358, 23.015], [1.454, 3.744, 20.512], [1.578, 8.048, 24.536], [8.578, -0.01, 24.49], [4.96, 7.604, 19.216], [8.77, 7.528, 19.131], [10.328, 9.194, 24.114], [3.331, 2.469, 22.729], [10.33, 2.47, 22.727], [8.577, 8.049, 24.533], [5.083, 2.8, 24.54], [7.7, 4.624, 15.878], [7.134, 2.327, 14.682], [5.031, 6.442, 20.875], [10.355, 1.009, 18.992], [5.076, -0.01, 24.485], [10.33, 7.719, 22.723], [3.33, 7.721, 22.723], [1.597, 9.057, 20.824], [8.579, 6.608, 23.008], [1.539, 7.612, 19.374], [1.509, 6.342, 20.902], [5.079, 6.608, 23.009], [3.331, 3.943, 24.116], [1.648, 1.885, 16.999], [1.58, 5.239, 24.484], [10.398, 1.219, 14.952], [6.82, 4.807, 20.336], [6.858, 8.197, 19.09], [10.507, 6.199, 18.798], [3.131, 5.01, 17.032], [6.141, 6.733, 16.294], [8.58, 2.8, 24.54], [6.767, 3.219, 18.897], [10.327, 5.191, 22.528], [5.114, 3.748, 20.662], [8.58, 1.357, 23.015], [5.077, 1.065, 20.7], [1.579, 2.797, 24.543], [3.322, -0.058, 22.529], [5.072, 9.075, 20.634], [3.33, 5.192, 22.529], [10.325, -0.059, 22.53], [3.317, -0.329, 20.451], [5.079, 8.048, 24.536], [6.827, -0.058, 22.529], [8.659, 2.243, 19.118], [8.569, 3.729, 20.612], [1.577, -0.011, 24.488], [6.831, 5.192, 22.526], [6.832, 2.47, 22.726], [3.328, 9.195, 24.114], [0.871, 2.575, 15.524], [5.021, 4.23, 16.567], [8.676, 8.96, 20.709], [6.464, 5.206, 17.042], [1.324, 4.516, 16.571], [3.312, 4.894, 20.431], [3.009, 6.233, 18.625], [8.4, 0.519, 14.012], [5.567, 1.301, 17.408], [9.882, 3.862, 15.197], [7.449, 0.312, 18.697], [3.886, -0.189, 16.92], [8.564, 6.268, 20.785], [9.78, 5.511, 16.727], [7.702, 8.173, 15.625], [3.225, 8.725, 18.939], [1.109, 7.664, 14.712], [10.436, 8.757, 18.944], [5.149, 9.14, 17.178], [5.581, 5.639, 18.685], [1.72, 1.106, 20.766], [8.252, 2.006, 17.111], [3.346, 0.795, 18.626], [8.883, 7.547, 17.114], [4.058, 5.913, 12.683], [8.252, 3.556, 14.225]]}, "notes_on_the_results": {"known_limit": "Where our DFT code holds a lanthanide's 4f shell in the core, it uses pslibrary's PAW files with an added f projector. That projector was set by agreement with VASP, so a repeat in VASP isn't wholly independent. "}, "run_times": ["melt and quench of 2 cells with the learned potential PET-MAD, 64 runs (170 atoms): 2,460 to 6,256 s each on 4 vCPUs (AMD EPYC, Intel Xeon).", "r²SCAN relaxation in our DFT code, 127 runs (170 atoms): 142 to 1,276 s each on 16 vCPUs (AMD EPYC, Intel Xeon).", "HSE06 single point in our DFT code, 4 runs (170 atoms): 620 to 1,234 s each on 16 vCPUs (AMD EPYC, Intel Xeon)."]}